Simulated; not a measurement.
{"formula": "SrNiZn2Ga", "space_group": "Imm2", "property": "Bader charges", "method": {"name": "r²SCAN, with Bader's analysis of the density", "program": "our DFT code", "known_error": "In our tests on over 100 crystals, our DFT code's and VASP's mean charges of an element differed by 0.01 e in the median, and by about 0.3 e at most, in perchlorates, where our DFT code's match a calculation with all the electrons."}, "notes": ["Sites are numbered by element in the order of the structure's list, and are given only where an element's atoms differ by 0.05 e or more.", "A Bader charge is not an oxidation state: in a salt it's usually smaller, and in an alloy it also counts how the atoms share the space.", "Our own script averages the atoms' charges, and gives any maximum of the density on a bond between two like atoms of a non-metal or metalloid to those atoms.", "Electrons between the atoms, as in an electride, count as an atom's unless the density has a maximum there."], "values": {"mean_charges_e": {"Sr": 1.38, "Ni": -0.48, "Zn": -0.26, "Ga": -0.38}, "charges_of_unlike_sites_e": {"Zn1": -0.31, "Zn2": -0.22}, "mean_basin_volumes_Å3": {"Sr": 18.7, "Ni": 18.0, "Zn": 18.6, "Ga": 20.9}}, "structure": {"cell": {"a": 4.297, "b": 4.323, "c": 10.2}, "sites": [["Sr", "2a", 0, 0, 0], ["Ni", "2b", 0, 0.5, 0.2449], ["Zn", "2a", 0, 0, 0.3677], ["Zn", "2b", 0, 0.5, 0.7506], ["Ga", "2a", 0, 0, 0.6331]], "relaxed_in": "r²SCAN", "starting_structure": "a calculated one from the Alexandria database"}, "ground_state": {"method": "r²SCAN", "program": "our DFT code", "energy_above_hull_meV_per_atom": 104, "magnetic_order": "none"}, "run_times": {"this_property": ["Our DFT code, r²SCAN single point with Bader charges (5 atoms, 960 k-points): 59 s on 4 vCPUs (Intel Xeon)."]}}